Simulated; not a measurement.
{"material": "amorphous La₃₉Si₃₆Al₂₅ oxide", "family": "silicate glasses and oxynitrides", "design": {"base": "Si", "second": "Al", "second_percent": 25, "third": "La", "third_percent": 39, "fourth": null, "fourth_percent": 0, "nitrogen": 0}, "nominal_atomic_percent": {"Al": 9.33, "La": 14.55, "O": 62.69, "Si": 13.43}, "method": "One cell of this glass, which learned potentials quenched from the melt and DFT then relaxed. One cell's values scatter about the glass's. Springs kept the hot anions from pairing. So fast a quench leaves more disorder than a real glass has, and the composition may really crystallise or unmix. VASP then calculated the cells in r²SCAN+rVV10 at one k-point, without spin. A learned potential proposes how the ions follow a strain or a field, and directions in which it slides are pinned. That can leave one cell's modulus a fifth too high. The moduli are Voigt's averages, an upper bound. Neighbours are counted within 1.32 times the cation's usual distance to its three nearest anions, and their means are over the cations. The mean bond length averages each kind of bond's median. The formation energy is from the elements' crystals and molecules, with no correction. The electrons' responses are plain r²SCAN's. The spectrum is of independent electrons on a finer mesh, with the empty bands raised by HSE06's shift. Tauc's line is fitted where α is 30,000 to 200,000 per cm, and no gap is given where it ends well below the cells' lowest transitions. The index is at 633 nm, from ε∞ in a finite field, with that spectrum's dispersion.", "check_against_measurements": {"summary": "Against measurements on dense films and bulk glasses of oxides and oxynitrides, this method's mean error, and its root-mean-square error in a change, were: density 1% low and 5% (45 cases); Young's modulus 18% low and 21% (29 cases); index 1% high and 3% (34 cases); dielectric constant κ 3% low and 37% (76 cases); Tauc gap 13% low and 23% (31 cases, and 1 with no value). Over amorphous materials of all sorts, they were 1% high and 2% for 50 bond lengths, and 1% high and 13% for 53 coordination numbers. No formation energy or thermal conductivity was compared.", "properties": {"density": {"bar": "met", "least_change_taken_as_resolved": "12%"}, "Young's modulus": {"bar": "missed, with an error in a change of 21% (23% among films), against a bar of 11% and 64% for predicting no change", "least_change_taken_as_resolved": "26%"}, "refractive index": {"bar": "missed, with an error in a change of 4.1% among films, against a bar of 3.5% and 19% for predicting no change", "least_change_taken_as_resolved": "7%"}, "dielectric constant κ": {"bar": "missed, with an error in a change of 37% (45% among films), against a bar of 15% and 90% for predicting no change", "least_change_taken_as_resolved": "57%"}, "Tauc gap": {"bar": "missed, with an error in a change of 23%, against a bar of 9% and 39% for predicting no change", "least_change_taken_as_resolved": "26%"}, "mean bond length": {"bar": "missed, with an error in a change of 2.7% among films, against a bar of 2% and 22% for predicting no change", "least_change_taken_as_resolved": "4%"}, "mean coordination number": {"bar": "missed, with an error in a change of 13% (15% among films), against a bar of 10% and 69% for predicting no change", "least_change_taken_as_resolved": "17%"}}}, "atoms_in_the_cell": {"Al": 10, "La": 14, "O": 62, "Si": 13}, "density_g_per_cm3": 4.408, "youngs_modulus_gpa": 77.751, "mean_coordination": 5.324, "mean_bond_length_angstrom": 2.115, "formation_energy_ev_per_atom": -3.388, "bulk_modulus_gpa": 73.351, "shear_modulus_gpa": 29.377, "failures": [], "structure_from_the_learned_potential": {"cubic_cell_side_angstrom": 11.045, "positions_angstrom": {"Al": [[8.4, 9.505, 9.075], [7.917, 3.71, 4.165], [2.186, 8.103, 6.935], [8.415, 4.455, 1.473], [10.111, 1.524, 5.663], [4.519, 7.584, 5.907], [7.277, 4.672, 10.103], [7.587, 6.584, 7.647], [6.097, 9.895, 7.207], [5.657, 5.281, 5.424]], "La": [[3.889, 10.28, 4.085], [0.068, 4.231, 10.187], [2.106, 6.15, 3.858], [0.385, 0.114, 9.13], [3.902, 3.512, 10.25], [2.934, 2.748, 5.734], [9.95, 1.039, 2.482], [6.392, 2.716, 7.559], [10.083, 7.286, 0.851], [2.994, 10.065, 0.63], [6.137, 1.3, 1.421], [4.997, 7.058, 9.397], [8.984, 6.878, 4.251], [5.501, 6.338, 2.174]], "O": [[4.099, 1.874, 8.047], [7.275, 9.958, 1.835], [1.944, 9.56, 2.769], [10.157, 2.046, 9.639], [1.182, 5.991, 0.728], [8.006, 8.882, 4.321], [9.23, 7.057, 7.071], [9.416, 5.601, 2.363], [5.102, 10.417, 8.531], [9.219, 2.545, 6.795], [3.862, 5.736, 0.023], [8.406, 1.18, 0.519], [10.362, 9.614, 2.271], [1.961, 4.82, 8.652], [0.01, 1.982, 4.318], [6.869, 5.136, 4.131], [0.319, 9.882, 4.807], [10.08, 9.035, 8.574], [0.012, 2.78, 1.243], [7.216, 8.76, 8.005], [10.445, 6.655, 9.564], [8.344, 8.888, 10.717], [7.574, 2.77, 9.652], [1.419, 9.607, 7.255], [4.467, 6.288, 4.626], [6.756, 4.773, 0.822], [5.665, 4.438, 9.194], [4.555, 3.153, 1.617], [2.434, 0.365, 5.611], [4.579, 10.823, 1.921], [6.132, 6.592, 6.576], [8.993, 4.671, 10.864], [7.298, 6.365, 9.362], [8.465, 0.206, 9.106], [2.748, 8.091, 5.279], [7.052, 2.41, 4.999], [2.694, 10.989, 9.398], [0.767, 0.329, 0.486], [4.956, 3.884, 6.145], [8.24, 3.067, 2.582], [3.212, 7.098, 2.025], [9.268, 4.493, 5.098], [1.799, 4.975, 5.961], [8.875, 0.569, 4.823], [2.665, 7.969, 10.587], [5.569, 8.543, 3.287], [2.759, 3.906, 3.497], [0.17, 7.567, 3.509], [3.667, 7.418, 7.526], [7.967, 4.752, 7.354], [5.738, 8.261, 0.291], [1.782, 2.504, 10.405], [6.488, 11.036, 3.926], [10.688, 4.622, 7.468], [2.398, 1.734, 1.871], [0.081, 0.614, 6.775], [6.763, 0.363, 6.54], [7.761, 7.455, 1.758], [4.082, 1.766, 3.897], [5.17, 9.208, 5.925], [4.77, 1.159, 10.453], [0.789, 7.005, 7.387]], "Si": [[9.317, 4.145, 6.694], [7.21, 8.659, 0.807], [7.314, 0.804, 5.091], [4.15, 0.564, 9.042], [1.232, 1.87, 0.743], [2.629, 6.699, 0.545], [1.154, 5.296, 7.373], [8.647, 1.579, 10.018], [0.467, 9.186, 3.313], [3.457, 2.682, 2.707], [6.87, 9.47, 3.386], [1.104, 10.627, 6.02], [10.348, 7.46, 8.196]]}}, "structure_relaxed_by_dft": {"cubic_cell_side_angstrom": 11.04, "positions_angstrom": {"Al": [[8.403, 9.516, 9.052], [7.918, 3.71, 4.16], [2.183, 8.103, 6.925], [8.391, 4.456, 1.479], [10.095, 1.529, 5.667], [4.512, 7.586, 5.885], [7.279, 4.683, 10.095], [7.579, 6.626, 7.645], [6.101, 9.879, 7.192], [5.663, 5.282, 5.427]], "La": [[3.885, 10.275, 4.078], [0.076, 4.229, 10.207], [2.09, 6.126, 3.857], [0.395, 0.12, 9.124], [3.92, 3.498, 10.253], [2.973, 2.749, 5.756], [9.964, 1.027, 2.485], [6.414, 2.705, 7.564], [10.024, 7.276, 0.849], [3.013, 10.041, 0.618], [6.147, 1.298, 1.429], [4.98, 7.018, 9.376], [8.987, 6.881, 4.298], [5.486, 6.325, 2.183]], "O": [[4.106, 1.858, 8.022], [7.259, 9.957, 1.82], [1.955, 9.543, 2.755], [10.168, 2.043, 9.638], [1.153, 5.957, 0.762], [8.018, 8.88, 4.3], [9.238, 7.055, 7.071], [9.367, 5.614, 2.386], [5.114, 10.389, 8.523], [9.199, 2.541, 6.809], [3.831, 5.731, 0.004], [8.411, 1.186, 0.521], [10.372, 9.569, 2.237], [1.96, 4.798, 8.662], [11.016, 1.995, 4.305], [6.867, 5.136, 4.127], [0.322, 9.933, 4.774], [10.088, 9.037, 8.582], [0.026, 2.766, 1.251], [7.236, 8.743, 7.971], [10.449, 6.654, 9.572], [8.318, 8.903, 10.691], [7.589, 2.793, 9.652], [1.401, 9.602, 7.236], [4.457, 6.268, 4.627], [6.736, 4.769, 0.815], [5.667, 4.441, 9.185], [4.564, 3.15, 1.617], [2.453, 0.376, 5.621], [4.579, 10.826, 1.92], [6.131, 6.607, 6.562], [8.991, 4.697, 10.875], [7.296, 6.375, 9.36], [8.451, 0.222, 9.088], [2.748, 8.092, 5.267], [7.062, 2.411, 5.001], [2.707, 10.977, 9.394], [0.781, 0.313, 0.483], [4.977, 3.883, 6.161], [8.221, 3.056, 2.575], [3.203, 7.068, 2.03], [9.264, 4.485, 5.106], [1.792, 4.96, 5.967], [8.873, 0.552, 4.835], [2.578, 7.963, 10.607], [5.565, 8.532, 3.288], [2.775, 3.903, 3.498], [0.174, 7.563, 3.575], [3.667, 7.418, 7.512], [7.951, 4.77, 7.35], [5.683, 8.311, 0.241], [1.799, 2.498, 10.402], [6.49, 11.032, 3.919], [10.674, 4.625, 7.482], [2.409, 1.726, 1.878], [0.104, 0.652, 6.77], [6.76, 0.36, 6.542], [7.7, 7.448, 1.711], [4.102, 1.758, 3.907], [5.17, 9.208, 5.909], [4.808, 1.163, 10.428], [0.795, 6.995, 7.4]], "Si": [[9.304, 4.145, 6.705], [7.166, 8.67, 0.771], [7.312, 0.803, 5.09], [4.168, 0.551, 9.029], [1.249, 1.855, 0.743], [2.595, 6.678, 0.554], [1.152, 5.288, 7.384], [8.651, 1.584, 10.011], [0.475, 9.171, 3.308], [3.472, 2.672, 2.715], [6.868, 9.465, 3.374], [1.109, 10.64, 6.011], [10.352, 7.459, 8.202]]}}, "run_times": ["melt and quench on the learned potential PET-MAD-S 1.6 (with VASP's single points, to correct its pressure), 6 runs (99 to 102 atoms): 5,233 to 5,837 s each on 4 vCPUs (AMD EPYC).", "r²SCAN+rVV10 relaxation in VASP, 6 runs (99 to 102 atoms): 465 to 1,123 s each on 16 vCPUs (AMD EPYC).", "r²SCAN response to a field in VASP, 4 runs (99 to 102 atoms): 1,691 to 3,427 s each on 16 vCPUs (AMD EPYC).", "r²SCAN+rVV10 force constants in VASP, 4 runs (99 to 102 atoms): 797 to 1,221 s each on 16 vCPUs (AMD EPYC).", "r²SCAN+rVV10 elastic constants in VASP, 6 runs (99 to 102 atoms): 1,024 to 1,577 s each on 16 vCPUs (AMD EPYC).", "HSE06 levels in VASP, 4 runs (99 to 102 atoms): 197 to 473 s each on 16 vCPUs (AMD EPYC, Intel Xeon).", "r²SCAN optical spectrum in VASP, 4 runs (99 to 102 atoms): 640 to 1,226 s each on 16 vCPUs (AMD EPYC, Intel Xeon).", "r²SCAN response to a field in VASP (again, by damped steps, as the Born charges had missed their sum rule) (102 atoms): 1,963 s on 16 vCPUs (AMD EPYC)."]}